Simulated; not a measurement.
{"formula": "LaTiTaIr2", "space_group": "I-4m2", "property": "orbital make-up of the electronic states", "method": {"name": "r²SCAN, with Löwdin's projections of the states", "program": "our DFT code", "known_error": "In our tests on 61 crystals, our DFT code and VASP agreed within 0.05 eV on a centre and 1 point on a share nine times in ten, but another choice of orbitals often changes a share by 10 to 60% of itself, and typically moves a centre by 0.1 eV, or by 0.3 for an early metal's d and 0.7 for a metal's p."}, "notes": ["Our DFT code projects the states on free atoms' orbitals, made orthogonal by Löwdin's method, and our own script averages over energy, so counts and shares are approximate.", "A shell's centre is the mean energy of the middle 80% of its filled states, over all its element's atoms, and its marks are the means around their 10% and 90% points. Its count includes its share of the bonds, so a formally empty shell has one too.", "Energies are from the Fermi level, and states are counted down to −12 eV, or −17 for La 5d, Ti 3d and Ta 5d. A shell may have gaps between its marks, so its centre is a mean and needn't be a level. Weight in a distant band can pull a mark far out, and the centre too.", "Densities of states are of both spins, and are converged to about 5%, except beside narrow peaks and in dips. Those at the Fermi level are averaged over about 0.1 eV, so beside a steep edge they take in its tail.", "The rest of the states lies in shells that aren't named, such as most elements' outer s, or in no orbital, as between the atoms. Most metals' empty p shells aren't projected on, so their neighbours' counts and shares take in part of that weight.", "The d shell of La is wide enough to take in part of the neighbours' states, so its weight in the filled states and at the Fermi level can be too high.", "The f shell of La is empty in the free atom, so its count is mixed in from other states, and its weight in the filled states and at the Fermi level depends much on the projection.", "These states are calculated without spin–orbit coupling, which would split Ir 5d and Ta 5d."], "structure": {"cell": {"a": 4.399, "c": 10.656}, "sites": [["La", "2a", 0, 0, 0], ["Ti", "2c", 0, 0.5, 0.25], ["Ta", "2d", 0, 0.5, 0.75], ["Ir", "4e", 0, 0, 0.3742]], "relaxed_in": "r²SCAN", "starting_structure": "a calculated one from the Alexandria database"}, "values": {"filled_shells": {"La 5d": {"electrons_per_atom": 2.2, "centre_eV": -2.39, "lower_mark_eV": -5.0, "upper_mark_eV": -0.3}, "La 4f": {"electrons_per_atom": 0.2, "centre_eV": -2.1, "lower_mark_eV": -4.2, "upper_mark_eV": -0.3}, "Ti 3d": {"electrons_per_atom": 2.8, "centre_eV": -2.29, "lower_mark_eV": -4.3, "upper_mark_eV": -0.4}, "Ta 5d": {"electrons_per_atom": 3.9, "centre_eV": -2.78, "lower_mark_eV": -4.6, "upper_mark_eV": -0.5}, "Ir 5d": {"electrons_per_atom": 7.9, "centre_eV": -3.48, "lower_mark_eV": -4.5, "upper_mark_eV": -2.0}}, "states_at_the_fermi_level_per_eV_per_atom": 0.58, "mean_states_per_eV_per_atom_in_ranges_from_the_fermi_level": {"−1.5 to 0 eV": 0.68, "−0.3 to 0 eV": 0.6, "0 to 0.3 eV": 0.68, "0 to 1.5 eV": 0.97}, "shares_at_the_fermi_level_percent": {"La 5d": 26, "Ti 3d": 25, "Ta 5d": 19, "Ir 5d": 11, "La 4f": 2, "the rest": 17}, "states_at_the_fermi_level_per_eV_per_atom_of_its_element": {"La 5d": 0.76, "La 4f": 0.068, "Ti 3d": 0.72, "Ta 5d": 0.56, "Ir 5d": 0.16}}, "ground_state": {"method": "r²SCAN", "program": "our DFT code", "energy_above_hull_meV_per_atom": 0, "magnetic_order": "none"}, "notes_on_the_results": {"notes": ["Within 1.5 eV of the Fermi level the density of states, per eV and atom and averaged over about 0.1 eV, is highest (2.07) at the upper end of that range. Within 1.5 eV of the Fermi level it is lowest (0.40) at −0.95 eV."]}, "run_times": {"this_property": ["Our DFT code, r²SCAN single point with density of states (5 atoms, 9×9×9 k-mesh, 16×16×16 k-mesh for the density of states): 59 s on 4 vCPUs (AMD EPYC)."]}}